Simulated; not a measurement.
{"step": "Co(cyclo[C(CHCH3)CHCHCHCH])(EtCp)* → Co(EtCp)* + cyclo[C(CHCH3)CHCHCHCH]*", "abbreviations": {"EtCp": "ethylcyclopentadienyl, C7H9"}, "face": "CoAl(110)", "about": "Part of a network of reactions for the thermal atomic layer deposition of CoAl on itself. The slab was cut from the crystal at rev-vdW-DF2's lattice (a = 2.839 Å), and is 6.2 Å thick, with its lowest 50% of atoms held and Al and Co outermost. It's the face that NiAl and RhAl have lowest in rev-vdW-DF2, and its surface energy is 5% above that of CoAl's own lowest, (210), at the middle of the film's range of chemical potentials. In rev-vdW-DF2's tests of this slab with Cl, CO and an adatom, a finer k-mesh than the energies' moved an energy of adsorption by up to 0.02 eV (0.8%), a wider cell (where the site was the same) by 0.006 eV (0.3%), and more held layers by 0.04 eV (1.9%), where the percentages are of those energies' mean size. The clean slab has no moment in rev-vdW-DF2, but r²SCAN+rVV10 has a magnetic state that is 41 meV an atom lower, which isn't used.", "method": "Plane-wave PAW DFT in our DFT code. rev-vdW-DF2 made the structures and vibrations, from starts that learned potentials proposed, and r²SCAN+rVV10, optB88-vdW and RPBE are single points on those structures. optB88-vdW is close kin to rev-vdW-DF2, so their agreement shows little, and RPBE has no dispersion, so it binds large fragments too weakly. A star marks what is adsorbed. Each fragment is alone in its cell on a clean face, where a film that grows is crowded and rough. Energies are electronic, with no zero-point energy unless they say so. The slab is Al56Co56, with its lowest 56 atoms held, in a cell of 1.60 nm² by 25 Å, with a dipole correction. Its k-mesh is 2×2 shifted for structures and 2×2 shifted for energies, which are extrapolated from a Gaussian smearing of 0.2 eV. Each energy had a search for lower electronic states. rev-vdW-DF2's also tested for a magnet, and the other methods have spin only where it found one. Wavenumbers are with the slab held still, so by the reduced mass the stretch of a bond to one of its atoms is too low, by up to about half where that atom is much the lighter. Reactants and products are each at their lowest found, and apart, from runs that aren't among those timed here. Atoms count as bonded within 1.22 times the sum of their covalent radii plus 0.1 Å, and hollows of different stacking aren't told apart.", "search": "The learned potential PET-MAD began 32 scans, and refined the lowest, which it also tried at 24 other places. Another learned potential climbed from 32 copies of the lowest tops. DFT tried 4 of the lowest paths, and a lower one may exist. Moves between sites and conformers are taken to be faster than the step. One calculator jumped between all these structures, which is the likely cause of any warning on its trajectory's energy.", "known_errors": ["Against 15 barriers of small molecules on Ru, Rh, Ir and NiAl, derived from measurements (three are those of functionals that match molecular beams, one of them RPBE), the mean absolute error was 0.41 eV (46% of the mean size) in rev-vdW-DF2, 0.50 (55%) in r²SCAN+rVV10, 0.35 (39%) in optB88-vdW and 0.16 (18%) in RPBE. On average rev-vdW-DF2 put the 7 from the gas 0.56 eV (77%) too low, the 5 splittings on the surface 0.29 eV (31%) too low and the 3 recombinations 0.28 eV (22%) too high. In rev-vdW-DF2, 29 differences between them of over 0.2 eV (0.87 on average) were 58% off, and 86% had the right sign. So rev-vdW-DF2 missed our pass mark (0.2 eV and 25%, with differences under 50% off and 85% right in sign). RPBE met it. Trends between faces are barely tested. No measured case had a halogen, a precursor or a large ligand, or was on Mo or a silicide.", "In all 26 whole reactions that were checked against tabulated enthalpies (of metal halides, carbonyls and RuO₄), all four methods put the way from the gaseous precursor to the film too far uphill, by a mean 1.6 to 1.9 eV a molecule (47% to 57% of the mean size). Their spread doesn't show this error, and how it's shared among the steps is unknown.", "A random 162 steps were searched again on PET-MAD alone, about three times as hard and from another seed. In rev-vdW-DF2 its top was over 0.1 eV lower (about 14% of a typical barrier) in 24, and that much higher in 11. Only 10 of the lower ones were converged saddles that lead to the products, and those were at most 0.5 eV lower.", "As a test of the program alone, VASP made r²SCAN+rVV10 single points on the same structures for 1099 steps of smaller fragments without spin. Its barriers differed from our DFT code's by a mean 0.004 eV (0.6% of their mean size), and by at most 0.03."], "outcome": "On the lowest proposed path DFT found no saddle, and its start relaxed straight to the products. The top is no stationary point: DFT relaxed it with its reacting coordinates held where PET-MAD's path was highest, and with springs on any other bond within the adsorbate that was about to part. Its distances from the slab were held too, as a first relaxation slid away from that point or was otherwise unsound.", "top_above_the_reactants_eV": {"rev-vdW-DF2": 0.18, "optB88-vdW": 0.08, "RPBE": -0.4}, "reaction_energy_eV": {"rev-vdW-DF2": -1.03, "r²SCAN+rVV10": -1.05, "optB88-vdW": -1.26, "RPBE": -1.84, "range": "0.81 eV, 63% of their mean size (0.23 eV without RPBE)", "signs": "agree"}, "rates": {"about": "By transition-state theory, at kT/h over the highest in free energy of the top and the two sides, with no tunnelling, diffusion or count of equivalent paths. Where two fragments meet, a constant is per site, and is to be multiplied by both coverages. The adsorbate's atoms vibrate harmonically on a rigid slab, with imaginary modes and those under 50 cm⁻¹ raised to that, which understates the entropy of what is loosely bound.", "°C": [200, 300, 400], "forward": {"rev-vdW-DF2_zero_point_change_to_the_top_eV": 0.03, "rev-vdW-DF2_prefactor_over_the_top_at_300_°C_per_s": "1.4e+13", "log10_rate_constant_per_s": {"rev-vdW-DF2": [10.9, 11.3, 11.7], "r²SCAN+rVV10": [11.2, 11.6, 11.9], "optB88-vdW": [12.0, 12.2, 12.4], "RPBE": [13.0, 13.1, 13.1], "range": [2.1, 1.8, 1.4], "range_without_RPBE": [1.1, 0.9, 0.7]}}, "backward": {"rev-vdW-DF2_zero_point_change_to_the_top_eV": -0.07, "rev-vdW-DF2_prefactor_over_the_top_at_300_°C_per_s": "3.8e+11", "log10_rate_constant_per_s": {"rev-vdW-DF2": [-0.5, 1.6, 3.1], "r²SCAN+rVV10": [-0.4, 1.7, 3.2], "optB88-vdW": [-1.8, 0.5, 2.2], "RPBE": [-7.0, -3.8, -1.5], "range": [6.6, 5.5, 4.7], "range_without_RPBE": [1.4, 1.2, 1.0]}}}, "in_rev-vdW-DF2": {"apart": {"Co(cyclo[C(CHCH3)CHCHCHCH])(EtCp)*": "Co to 2 Al and 1 Co; C to 1 Al and 1 Co (×2); C to 1 Al and 2 Co; H to 1 Co; C to 1 Co (×3)", "Co(EtCp)*": "Co to 2 Al and 2 Co", "cyclo[C(CHCH3)CHCHCHCH]*": "C to 1 Al; C to 1 Co (×2); C to 1 Al and 1 Co (×2)"}, "along_the_path": {"top": {"eV_against_the_top_on_the_structures_mesh": 0.0, "parting_Co1–C31_Å": 2.42, "bonded": "Co to 2 Al and 2 Co; C to 1 Co; C to 1 Al and 1 Co (×2); C to 2 Al and 1 Co (×2); C to 2 Co"}, "after": {"eV_against_the_top_on_the_structures_mesh": -0.54, "parting_Co1–C31_Å": 3.71, "bonded": "Co to 2 Al and 2 Co; C to 1 Co (×3); C to 1 Al and 1 Co; C to 1 Al (×2)"}}, "at_the_top": {"bonds_to_the_slab_Å": {"Co1–Co(s)": [2.37, 2.42], "Co1–Al(s)": [2.58, 2.85], "C22–Co(s)": [2.03], "C24–Co(s)": [2.14], "C24–Al(s)": [2.15], "C25–Co(s)": [2.06], "C25–Al(s)": [2.44, 2.55], "C27–Co(s)": [2.21, 2.22], "C29–Co(s)": [2.03], "C29–Al(s)": [2.42, 2.49], "C31–Co(s)": [2.15], "C31–Al(s)": [2.22]}, "own_bonds_Å": {"C2–C6": 1.53, "Co1–C9": 2.17, "C6–C9": 1.5, "Co1–C10": 2.18, "C9–C10": 1.43, "Co1–C12": 2.15, "C10–C12": 1.42, "Co1–C14": 2.1, "C12–C14": 1.43, "Co1–C16": 2.11, "C9–C16": 1.44, "C14–C16": 1.44, "C18–C22": 1.51, "C22–C24": 1.44, "C24–C25": 1.54, "C25–C27": 1.48, "C27–C29": 1.49, "C24–C31": 1.55, "C29–C31": 1.56}, "bader_charge_e": -1.68, "bader_charges_e": {"Co1": 0.16, "C2": 0.04, "C6": 0.07, "C9": -0.09, "C10": -0.12, "C12": -0.11, "C14": -0.14, "C16": -0.13, "C18": 0.02, "C22": -0.1, "C24": -0.34, "C25": -0.32, "C27": -0.2, "C29": -0.36, "C31": -0.42}, "work_function_eV": {"clean": 5.01, "with_it": 4.04}, "d_band_centre_of_the_bonded_atoms_when_clean_eV": -0.72, "moment_of_the_cell_μB": 2.89, "largest_move_of_a_slab_atom_Å": 0.38, "wavenumbers_cm-1": "42 52 66 69 79 101 117 131 143 168 171 209 217 228 250 263 270 301 302 338 348 384 414 420 448 512 553 557 579 584 638 665 724 776 788 789 802 810 829 849 850 872 880 891 894 900 935 953 971 1001 1007 1014 1028 1033 1033 1043 1053 1063 1117 1161 1203 1211 1214 1242 1255 1265 1301 1326 1351 1354 1366 1369 1383 1425 1431 1440 1446 1449 1465 2817 2881 2889 2946 2948 2958 2978 2996 3001 3011 3015 3018 3044 3093 3100 3122 3142", "structure_Å": "Co1 0.00 0.00 1.82; C2 0.63 3.41 4.82; H3 0.18 4.39 4.99; H4 0.74 2.90 5.79; H5 1.64 3.56 4.40; C6 -0.23 2.58 3.86; H7 -0.33 3.14 2.91; H8 -1.25 2.48 4.27; C9 0.33 1.22 3.59; C10 -0.23 -0.03 4.00; H11 -1.17 -0.14 4.54; C12 0.62 -1.09 3.57; H13 0.46 -2.16 3.74; C14 1.73 -0.51 2.90; H15 2.60 -1.05 2.52; C16 1.56 0.92 2.91; H17 2.27 1.65 2.53; C18 -2.59 -2.81 2.87; H19 -1.58 -2.52 2.53; H20 -2.70 -2.45 3.91; H21 -2.63 -3.91 2.90; C22 -3.68 -2.25 2.00; H23 -4.67 -2.59 2.31; C24 -3.66 -0.88 1.55; C25 -4.90 0.04 1.61; H26 -5.66 -0.28 2.33; C27 -4.44 1.44 1.67; H28 -4.95 2.12 2.36; C29 -2.96 1.49 1.60; H30 -2.47 2.13 2.35; C31 -2.41 0.03 1.57; H32 -1.89 -0.18 2.53; Al(s) -1.20 1.81 -0.03; Al(s) 1.13 -1.55 0.09; Co(s) 1.08 0.95 -0.12; Co(s) -1.23 -0.70 -0.08; Co(s) -3.53 -2.32 -0.03; Al(s) -3.48 0.06 -0.37; Al(s) -5.90 -1.52 -0.14; Co(s) -5.73 0.93 -0.05; Co(s) -3.53 2.50 -0.06"}}, "notes": ["Whatever has over nine atoms other than H is in a wider cell than the rest. Each energy is taken against its own cell's clean slab.", "Another path has a saddle in rev-vdW-DF2, at +0.17 eV from this top.", "In RPBE the top lies below the reactants or the products, so the barrier is only the rise to the higher of those."], "doubts": ["Some of these results are doubtful; see the notes after them."], "notes_on_the_results": {"doubts": ["Co(EtCp)* has a moment, but r²SCAN+rVV10 would make the whole slab a magnet. So that method ran without spin, and its energy includes rev-vdW-DF2's change with spin, of -0.03 eV.", "The top has a moment, but r²SCAN+rVV10 would make the whole slab a magnet. So that method ran without spin, and its energy includes rev-vdW-DF2's change with spin, of -0.14 eV.", "The top has a moment in RPBE that differs from rev-vdW-DF2's by over 2 μB, so that energy may include the slab's own magnetism."]}, "run_times": ["a search for a fragment's poses with the learned potential PET-MAD (144 atoms): 1,683 s on 16 vCPUs (Intel Xeon).", "a search for a step's saddles with the learned potential PET-MAD (144 atoms): 1,995 s on 16 vCPUs (AMD EPYC).", "rev-vdW-DF2 search for a saddle and its ends in our DFT code, with the learned potential PET-MAD choosing the steps, 3 runs (144 atoms): 555 to 9,254 s each on 16 vCPUs (AMD EPYC, Intel Xeon).", "rev-vdW-DF2 relaxation of a slab in our DFT code (112 atoms): 90 s on 16 vCPUs (AMD EPYC).", "rev-vdW-DF2 single point on a slab in our DFT code, with a search for lower electronic states, 4 runs (112 to 144 atoms): 39 to 2,838 s each on 16 vCPUs (AMD EPYC, Intel Xeon).", "r²SCAN+rVV10 single point on a slab in our DFT code, with a search for lower electronic states, 2 runs (112 to 144 atoms): 229 to 243 s each on 16 vCPUs (AMD EPYC, Intel Xeon).", "optB88-vdW single point on a slab in our DFT code, with a search for lower electronic states, 2 runs (112 to 144 atoms): 59 to 2,048 s each on 16 vCPUs (AMD EPYC, Intel Xeon).", "RPBE single point on a slab in our DFT code, with a search for lower electronic states, 2 runs (112 to 144 atoms): 37 to 2,630 s each on 16 vCPUs (AMD EPYC, Intel Xeon).", "searches for saddles and their ends with a learned potential, and not DFT (144 atoms): 27 s on one shared H100.", "rev-vdW-DF2 relaxation of a held top in our DFT code, with the learned potential PET-MAD choosing the steps (144 atoms): 956 s on 16 vCPUs (Intel Xeon).", "rev-vdW-DF2 force constants of an adsorbate by finite differences in our DFT code, 6 runs (144 atoms): 1,977 to 2,804 s each on 16 vCPUs (Intel Xeon)."]}